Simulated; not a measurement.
{"formula": "Na2Ca3B5O8(SO4)2(OH)2Cl", "space_group": "C2/c", "property": "point defect", "of": {"defect": "Ca vacancy", "site": ["Ca", "4e", 0, 0.3928, 0.25]}, "method": {"name": "DD-RSH-CAM supercell at one k-point, with the atoms held where r²SCAN left them after a search in PBEsol, and corrected for its size", "program": "VASP 6.6.1, with our DFT code for the band gap and the permittivities, and pydefect 0.10.1 for the correction"}, "notes": ["Only the nearest neighbours are listed, so longer bonds may be left out.", "The remaining notes are on the crystal's structure and ground state.", "The gap in r²SCAN is typically 20 to 30% too narrow, by our tests."], "caution": "Some of these results are doubtful; see the notes after them.", "values": {"host_band_gap_eV": 10.04, "stable_charges": [2, 1, -1, -2], "transition_levels": [{"charges": "+2/+1", "above_valence_band_eV": 1.4, "below_conduction_band_eV": 8.64}, {"charges": "+1/-1", "above_valence_band_eV": 2.55, "below_conduction_band_eV": 7.49}, {"charges": "-1/-2", "above_valence_band_eV": 3.16, "below_conduction_band_eV": 6.88}]}, "structure": {"cell": {"a": 10.088, "b": 7.825, "c": 18.704, "beta": 92.82}, "sites": [["Na", "8f", 0.157, 0.2775, 0.0764], ["Ca", "4e", 0, 0.3928, 0.25], ["Ca", "8f", 0.0879, 0.2595, 0.5975], ["H", "8f", 0.1523, 0.0551, 0.423], ["B", "4e", 0, 0.8067, 0.25], ["B", "8f", 0.1658, 0.0137, 0.8175], ["B", "8f", 0.2397, 0.2694, 0.7496], ["S", "8f", 0.1376, 0.477, 0.4223], ["Cl", "4a", 0, 0, 0], ["O", "8f", 0.0128, 0.4548, 0.3759], ["O", "8f", 0.0397, 0.1017, 0.8151], ["O", "8f", 0.1105, 0.3114, 0.7297], ["O", "8f", 0.1352, 0.345, 0.9499], ["O", "8f", 0.1383, 0.3542, 0.4809], ["O", "8f", 0.154, 0.1425, 0.2725], ["O", "8f", 0.22, 0.0338, 0.3891], ["O", "8f", 0.2291, 0.3709, 0.2096], ["O", "8f", 0.2471, 0.0446, 0.6223]], "relaxed_in": "r²SCAN", "starting_structure": "a calculated one from the Materials Project"}, "ground_state": {"method": "r²SCAN", "program": "our DFT code", "energy_above_hull_meV_per_atom": 0, "magnetic_order": "none"}, "notes_on_the_results": {"notes": ["Charges from +2 to −2 were calculated, in a supercell of 198 atoms whose images lie 10.1 Å apart. There, at one mean-value k-point, away from Γ, VASP relaxed 41 defect structures with PBEsol, and then, with r²SCAN, the best at each charge that the defect held. A relaxation stops, often at its first step in the second functional, once it is predicted to gain under 4 meV more in the first or 8 meV in the second, and that gain is counted. One that runs out of steps may have up to 50 meV left. The size correction (after Kumagai and Oba) uses a static permittivity of 6.8 to 7.9 by axis. Of two sites it is on the one that is lowest at a charge of −2, by 0.11 eV in PBEsol. Its other charges were started only there, and on another site its levels may differ.", "VASP then ran DD-RSH-CAM on six of the defect's structures and on the perfect cell, with the atoms held. Those are the states that were stable in r²SCAN or might become so, and the hybrid hasn't tested any other charge. The valence-band top is the perfect cell's highest level, moved by r²SCAN's step from its k-point to the true top, and the gap of 10.0 eV is DD-RSH-CAM's by our DFT code. DD-RSH-CAM's share of exact exchange falls from 100% at short range to 39% at long range, which is the inverse of the crystal's electronic permittivity, and is half way between at 0.3 Å.", "As the Fermi level rises through the gap, the defect's charge goes from +2 to +1, then −1, then −2. (+2/+1) lies 1.40 eV above the valence-band top and 8.64 eV below the conduction-band bottom. (+1/−1) lies 2.55 eV above the valence-band top and 7.49 eV below the conduction-band bottom. It takes more than one electron at once (negative U), and there the charge 0 lies 0.24 eV higher. (−1/−2) lies 3.16 eV above the valence-band top and 6.88 eV below the conduction-band bottom.", "Counting from the valence-band top, the study from r²SCAN's energies, in HSE06's gap of 7.5 eV, has (+1/−1) unsettled at 0.48 eV; (−1/−2) at 2.62 eV. That puts (−1/−2) 4.88 eV below HSE06's conduction-band bottom. That study's energy at a charge of −1 isn't plain r²SCAN's, whose self-interaction tends to spread a carrier. The trapped hole's energy is taken from its orbital, as calculated in the same structure without that carrier. Not all of that study's levels are settled.", "At a charge of −2, its 8 nearest O (at first 2.40 to 2.61 Å away) move about 0.1 Å outwards, and its 2 nearest B (at first 2.92 Å away) move by under 0.05 Å on average. At a charge of −1, with one unpaired electron and 91% of the atoms' spin on two O, its 8 nearest O (at first 2.40 to 2.61 Å away) move about 0.15 Å outwards, and its 2 nearest B (at first 2.92 Å away) move about 0.05 Å outwards. At a charge of +1, with one unpaired electron and 96% of the atoms' spin on two O, one B atom nearby moves 1.0 Å, and then has 4 O at 1.37 to 1.52 Å, while 2 other B atoms move 0.5 Å away from the site, and two O have formed a bond of 1.37 Å. At a charge of +2, one O atom nearby moves 1.5 Å towards the site, and then has 1 B at 1.42 Å and 1 O at 1.42 Å, while one other O atom moves 0.9 Å towards the site, and 3 atoms have between them formed 2 O–O bonds of 1.42 to 1.51 Å.", "At a charge of +2, DD-RSH-CAM leaves a force of 2.9 eV/Å, net of any in the perfect cell, on an atom, so that state might gain up to some tenths of an eV by relaxing. With self-interaction taken out, the study in r²SCAN traps a hole 2.62 eV from the valence-band top, at a charge of −1. Methods can differ by half an eV or more on such a carrier, even on one structure.", "At a charge of +2 and 0 at least one starting structure didn't settle, or rearranged the whole cell, and is left out. At a charge of 0 or above, the vacancy's holes can bond the anions around it in many ways. So further starting structures brought those anions together, or moved one towards the empty site. The most promising new structures, if any, were also relaxed in r²SCAN, and count where it finds them clearly lower. A still lower one isn't ruled out.", "In the study in r²SCAN, the last hole at a charge of +2 is bound hardly more deeply, if at all, than one that traps itself in the perfect crystal, which gains 1.17 eV with its self-interaction avoided. So it may belong or pass to the host, and that charge may not be stable. In our tests on nine oxides of Zn, Cd or main-group metals, DD-RSH-CAM's gap was always wider than the measured one, by 0.7 eV on average. So this gap may be too wide, and levels may lie nearer one edge or both than is given."], "on_the_method": {"known_error": "This sort of defect wasn't checked systematically, but donors' levels deeper than 0.1 eV were 0.4 eV from measured ones on average, and anion vacancies' 0.2 eV."}}, "run_times": {"this_property": ["Our DFT code, r²SCAN DFPT permittivity and Born charges with their ground state (66 atoms, 16 k-points, further k-points of its own for the field's response): 95 s on 16 vCPUs (Intel Xeon).", "Our DFT code, RPA@r²SCAN dielectric matrix at one q-point with its ground state (66 atoms, 2 k-points, 3,076 empty bands, 100 eV screening cutoff): 4.9 min on 16 vCPUs (Intel Xeon).", "Our DFT code, DD-RSH-CAM single point (66 atoms, 9 k-points): 6.3 min on 16 vCPUs (Intel Xeon).", "Our DFT code, DD-RSH-CAM's screened stand-in single point with band energies (66 atoms, 9 k-points, bands at 1 k-point): 5.8 min on 16 vCPUs (Intel Xeon).", "Our DFT code, r²SCAN single point (66 atoms, 16 k-points): 10 s on 16 vCPUs (AMD EPYC).", "Our DFT code, HSE06 single point with band energies (66 atoms, 9 k-points, bands at 1 k-point): 3.3 min on 16 vCPUs (AMD EPYC).", "Our DFT code, r²SCAN single point with band energies (66 atoms, 30 k-points, bands at 4 k-points): 13 s on 16 vCPUs (AMD EPYC).", "Our DFT code, r²SCAN DFPT Γ-point phonons, permittivity and Born charges with their ground state (66 atoms, 16 k-points, further k-points of its own for the field's response): 4.1 min on 16 vCPUs (AMD EPYC).", "pydefect, finite-size charge corrections, 45 runs: 2 to 6 s each on 4 vCPUs, summing to 2.6 min.", "Its runs, timed or not, include those on the perfect crystal, and the semilocal search for the defect's structures."]}}